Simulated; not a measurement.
{"formula": "Na3La5Cl18", "space_group": "P-6", "property": "orbital make-up of the electronic states", "method": {"name": "r²SCAN+rVV10, with Löwdin's projections of the states", "program": "our DFT code", "known_error": "In our tests on 61 crystals, our DFT code and VASP agreed within 0.05 eV on a centre and 1 point on a share nine times in ten, but another choice of orbitals often changes a share by 10 to 60% of itself, and typically moves a centre by 0.1 eV, or by 0.3 for an early metal's d and 0.7 for a metal's p."}, "notes": ["Our DFT code projects the states on free atoms' orbitals, made orthogonal by Löwdin's method, and our own script averages over energy, so counts and shares are approximate.", "A shell's centre is the mean energy of the middle 80% of its filled states, over all its element's atoms, and its marks are the means around their 10% and 90% points. Its count includes its share of the bonds, so a formally empty shell has one too.", "Energies are from the valence-band top, and states are counted down to −12 eV, or −17 for La 5d and Cl 3p. A shell may have gaps between its marks, so its centre is a mean and needn't be a level. Weight in a distant band can pull a mark far out, and the centre too.", "The shares of the highest filled and the lowest empty state are means over any states that are degenerate with them. Those within 0.3 eV can differ, since a flatter band nearby can outweigh that state.", "The rest of the states lies in shells that aren't named, such as most elements' outer s, or in no orbital, as between the atoms. Most metals' empty p shells aren't projected on, so their neighbours' counts and shares take in part of that weight.", "The d shell of La is wide enough to take in part of the neighbours' states, so its weight in the filled states can be too high.", "The f shell of La is empty in the free atom, so its count is mixed in from other states, and its weight in the filled states depends much on the projection.", "r²SCAN puts the empty f levels of La too low, so their share of the lowest empty states can be too high.", "The remaining notes are on the crystal's structure and ground state.", "The gap of a halide in r²SCAN+rVV10 is typically 25 to 35% too narrow, by our tests."], "values": {"filled_shells": {"La 5d": {"electrons_per_atom": 1.6, "centre_eV": null, "lower_mark_eV": null, "upper_mark_eV": -0.9}, "La 4f": {"electrons_per_atom": 0.2, "centre_eV": -1.22, "lower_mark_eV": -2.3, "upper_mark_eV": -0.3}, "Cl 3p": {"electrons_per_atom": 5.5, "centre_eV": -1.42, "lower_mark_eV": -2.7, "upper_mark_eV": -0.3}}, "shares_within_0.3_eV_of_the_valence_band_top_percent": {"Cl 3p": 97, "La 5d": 1, "La 4f": 1, "the rest": 1}, "shares_within_0.3_eV_of_the_conduction_band_bottom_percent": {"La 4f": 96, "La 5d": 3, "Cl 3p": 1, "the rest": 1}, "shares_of_the_highest_filled_state_percent": {"Cl 3p": 97, "La 5d": 1, "La 4f": 1, "the rest": 1}, "shares_of_the_lowest_empty_state_percent": {"La 4f": 95, "La 5d": 3, "Cl 3p": 1, "the rest": 2}}, "structure": {"cell": {"a": 7.546, "c": 12.989}, "sites": [["Na", "1a", 0, 0, 0], ["Na", "2h", "1/3", "2/3", 0.1489], ["La", "1f", "2/3", "1/3", 0.5], ["La", "2g", 0, 0, 0.3325], ["La", "2i", "2/3", "1/3", 0.1638], ["Cl", "3j", 0.4272, 0.0413, 0], ["Cl", "3k", 0.0288, 0.7516, 0.5], ["Cl", "6l", 0.0235, 0.7486, 0.1698], ["Cl", "6l", 0.4199, 0.0513, 0.3338]], "relaxed_in": "r²SCAN+rVV10", "starting_structure": "a calculated one from the Materials Project"}, "ground_state": {"method": "r²SCAN+rVV10", "program": "our DFT code", "energy_above_hull_meV_per_atom": 9, "magnetic_order": "none"}, "notes_on_the_results": {"notes": ["Part of La 5d lies far down, among the s bands, which pull its lower mark down to −13.5 eV, and can pull its centre too, which comes out at −3.68 eV, so neither is given as a value."]}, "run_times": {"this_property": ["Our DFT code, r²SCAN+rVV10 single point with density of states (26 atoms, 48 k-points, 405-point k-mesh for the density of states): 99 s on 16 vCPUs (Intel Xeon)."]}}